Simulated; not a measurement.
{"formula": "YCuHfS4", "space_group": "Imma", "property": "surface energy and band edges", "of": {"face": "(1 1 0)", "terminations": ["half a plane of Cu, with YHfS4 at 1.33 Å beneath it as cut", "half a plane of Cu, with YHfS4 at 1.33 Å beneath it as cut"]}, "method": {"name": "r²SCAN on a slab, with HSE06 for the band edges that are marked so", "program": "dft", "known_error": "In our tests on ten faces, ionisation energies were on average 0.4 eV off in HSE06 and 0.8 in r²SCAN, and up to 1.1 and 1.7 too low (MgO), and seven faces' affinities 0.3 and 0.4 eV off on average, and up to 0.9 and 1.2; the surface energy is untested."}, "notes": ["The cut leaves half of one plane on each side, and a face that ends in a whole plane can have very different values.", "The cut breaks 3.5 Cu–S (2.31 to 2.40 Å), 3.5 Hf–S (2.58 Å) and 3.5 Y–S (2.69 Å) bonds per nm², for the two new faces together.", "The slab's two sides end in the same planes, but their atoms may lie differently, so its energy and stress are their means, and any pair of numbers has one for each.", "The slab is bare and stoichiometric. A learned potential (PET-OMat) chose its cut and starting positions, from which r²SCAN relaxed it, with its middle held. A reconstruction may have been missed.", "The values leave out spin–orbit coupling.", "The remaining notes are on the crystal's structure and ground state.", "r²SCAN puts Cu's and Ag's filled d levels too high, so such a compound's gap is typically 0.6 to 1.1 eV too narrow, and can close."], "caution": "Some of these results are doubtful; see the notes after them.", "structure": {"cell": {"a": 7.431, "b": 7.594, "c": 10.681}, "sites": [["Y", "4a", 0, 0, 0], ["Cu", "4e", 0, 0.25, 0.6212], ["Hf", "4c", 0.25, 0.25, 0.25], ["S", "8h", 0, 0.0138, 0.2552], ["S", "8i", 0.244, 0.25, 0.4873]], "relaxed_in": "r²SCAN", "starting_structure": "a calculated one from the Alexandria database", "slab": {"atoms": 84, "thickness_A": 15.9, "surface_cell": {"a": 7.53, "b": 15.07, "gamma": 89.7}}}, "values": {"mean_surface_energy_J_per_m2": 0.53, "ionisation_energy_eV": [5.05, 5.09], "electron_affinity_eV": [4.78, 4.82], "ionisation_energy_hse06_eV": [5.6, 5.63], "electron_affinity_hse06_eV": [4.61, 4.64], "mean_tensile_surface_stress_averaged_over_directions_N_per_m": -0.1, "outer_atoms_move_out_from_slab_middle_A": [{"Cu": -1.8}, {"Cu": -1.83}]}, "ground_state": {"method": "r²SCAN", "program": "dft", "energy_above_hull_meV_per_atom": 10, "magnetic_order": "none"}, "notes_on_the_results": {"notes": ["Those differ slightly, which adds to the error of any difference between the runs, and can by itself fail a check.", "Relaxing forms new Cu–S bonds of 2.27 Å in place of severed ones.", "It moves Cu atoms by up to 2.1 Å, so the values are of a face that has rearranged, and may no longer end as it was cut.", "Another cut of this face, which the learned potential puts about as low or lower, wasn't calculated to the end or failed a check."]}, "run_times": {"this_property": ["The learned potential PET-OMat, first guess at the structure, which DFT may not use (14 atoms): 6 s on 4 vCPUs (AMD EPYC).", "The learned potential PET-OMat, screening and relaxations of candidate slabs, 3 runs (at most 128 atoms): from 72 s (1 face) to 5.8 min (12 faces) on 16 vCPUs, summing to 8.6 min.", "r²SCAN single point, 18 runs: from 16 s (56 atoms, 6 k-points, cell with vacuum) to 6.6 min (84 atoms, 32 k-points, cell with vacuum) on 16 vCPUs, summing to 29 min.", "r²SCAN single point, 4 runs: from 29 s (14 atoms, 112 k-points) to 73 s (28 atoms, 16 k-points, cell with vacuum) on 4 vCPUs (Intel Xeon), summing to 3.4 min.", "r²SCAN relaxation in a fixed cell, 6 runs (cell with vacuum): from 18 s (28 atoms, 9 k-points, 6 steps) to 4.1 min (84 atoms, 6 k-points, 8 steps) on 16 vCPUs, summing to 10 min.", "r²SCAN single point with band energies, 3 runs (cell with vacuum): from 58 s (42 atoms, 16 k-points, bands at 16 k-points) to 1.8 min (84 atoms, 8 k-points, bands at 17 k-points) on 16 vCPUs, summing to 4.5 min.", "r²SCAN single point with band energies, 2 runs (14 atoms, bands at 1 k-point): 13 s (48 k-points) and 16 s (4×4×4 k-mesh) on 4 vCPUs (Intel Xeon).", "HSE06 single point, 4 runs: from 16 s (14 atoms, 48 k-points) to 10 min (56 atoms, 6 k-points, cell with vacuum) on 16 vCPUs, summing to 15 min.", "HSE06 single point (14 atoms, 48 k-points): 72 s on 16 vCPUs (AMD EPYC).", "HSE06 single point with band energies (14 atoms, 48 k-points, bands at 4 k-points): 43 s on 16 vCPUs (AMD EPYC).", "Together these used 19 vCPU-hours.", "These runs were for 5 cuts of its faces together."]}}